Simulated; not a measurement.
{"formula": "Mg2Si2As3P", "space_group": "C2", "property": "point defect", "of": {"defect": "O on P's site"}, "method": {"name": "HSE06 supercell at one k-point, with the atoms held where r²SCAN left them after a search in PBEsol, and corrected for its size", "program": "VASP 6.6.1, with our DFT code for the band gap and the permittivities, and pydefect 0.10.1 for the correction"}, "notes": ["Charges from +1 to −1 were calculated, in a supercell of 48 atoms whose images lie 10.7 Å apart. There, at one mean-value k-point, away from Γ, VASP relaxed twelve defect structures with PBEsol, and then, with r²SCAN, the best at each charge that the defect held. A relaxation stops, often at its first step in the second functional, once it is predicted to gain under 4 meV more in the first or 8 meV in the second, and that gain is counted. One that runs out of steps may have up to 50 meV left. The size correction (after Kumagai and Oba) uses a static permittivity of 10.6 to 10.9 by axis.", "Only the nearest neighbours are listed, so longer bonds may be left out.", "The remaining notes are on the crystal's structure and ground state.", "The gap in r²SCAN is typically 20 to 30% too narrow, by our tests."], "caution": "Some of these results are doubtful; see the notes after them.", "structure": {"cell": {"a": 12.021, "b": 5.885, "c": 5.848, "beta": 118.53}, "sites": [["Mg", "4c", 0.1212, 0, 0.8647], ["Si", "4c", 0.123, 0.4879, 0.3784], ["As", "2a", 0, 0.7034, 0], ["As", "4c", 0.2501, 0.7409, 0.7149], ["P", "2b", 0, 0.2853, 0.5]], "relaxed_in": "r²SCAN", "starting_structure": "a calculated one from the Open Quantum Materials Database"}, "values": {"host_band_gap_eV": 1.84, "stable_charges": [1, 0, -1], "transition_levels": [{"charges": "+1/0", "above_valence_band_eV": 0.98, "below_conduction_band_eV": 0.85}, {"charges": "0/-1", "above_valence_band_eV": 1.19, "below_conduction_band_eV": 0.65}]}, "ground_state": {"method": "r²SCAN", "program": "our DFT code", "energy_above_hull_meV_per_atom": 2, "magnetic_order": "none"}, "notes_on_the_results": {"notes": ["VASP then ran HSE06 on three of the defect's structures and on the perfect cell, with the atoms held. Those are the states that were stable in r²SCAN or might become so, and the hybrid hasn't tested any other charge. The valence-band top is the perfect cell's highest level, moved by r²SCAN's step from its k-point to the true top, and the gap of 1.8 eV is HSE06's by our DFT code.", "As the Fermi level rises through the gap, the defect's charge goes from +1 to 0, then −1. (+1/0) lies 0.98 eV above the valence-band top and 0.85 eV below the conduction-band bottom. (0/−1) lies 1.19 eV above the valence-band top and 0.65 eV below the conduction-band bottom.", "Counting from the valence-band top, the study from r²SCAN's energies, in the same gap, has (+1/0) at 0.94 eV; (0/−1) at 1.21 eV.", "At a charge of +1, it has 1 Si at 1.69 Å and 2 Mg at 2.06 Å, where P had 2 Si at 2.26 Å and 2 Mg at 2.55 Å (of which 1 Si is now 3.48 Å away), and lies 0.6 Å off the site. At a charge of 0, with one unpaired electron and 48% of the atoms' spin on one Si, it has 1 Si at 1.68 Å and 2 Mg at 2.05 Å, where P had 2 Si at 2.26 Å and 2 Mg at 2.55 Å (of which 1 Si is now 3.26 Å away), and lies 0.8 Å off the site. At a charge of −1, it has 1 Si at 1.66 Å and 2 Mg at 2.02 to 2.05 Å, where P had 2 Si at 2.26 Å and 2 Mg at 2.55 Å (of which 1 Si is now 3.15 Å away), and lies 0.9 Å off the site, and one Mg atom has moved 0.8 Å towards the defect's site.", "The charge 0 is stable by only 0.10 eV, which is within this method's error, so it may not be stable at all."], "on_the_method": {"known_error": "Twenty donors' levels were 0.13 eV from measured ones on average, but the eight deeper than 0.1 eV were 0.3 off and the worst 1.2."}}, "run_times": {"this_property": ["Our DFT code, r²SCAN single point (8 atoms, 60 k-points): 12 s on 4 vCPUs (Intel Xeon Platinum 8259CL).", "Our DFT code, HSE06 single point with band energies (8 atoms, 60 k-points, bands at 4 k-points): 65 s on 16 vCPUs (AMD EPYC).", "Our DFT code, r²SCAN single point with band energies (8 atoms, 5×5×5 k-mesh, bands at 4 k-points): 11 s on 4 vCPUs (AMD EPYC).", "Our DFT code, r²SCAN DFPT Γ-point phonons, permittivity and Born charges with their ground state (8 atoms, 75 k-points, further k-points of its own for the field's response): 75 s on 4 vCPUs (Intel Xeon 6975P-C).", "pydefect, finite-size charge corrections, 12 runs: 2 to 3 s each on 4 vCPUs, summing to 25 s.", "Its runs, timed or not, include those on the perfect crystal, and the semilocal search for the defect's structures."]}}